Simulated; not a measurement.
{"formula": "CsYZnSe3", "space_group": "Cmcm", "property": "relaxed structure and ground state", "method": {"name": "HSEsol", "program": "dft", "in_general": "The crystal is relaxed with density functional theory in a plane-wave PAW code, using HSEsol, a hybrid of PBEsol with a quarter of exact exchange at short range, with spin. DFT starts from a learned potential's guess (PET-MAD or PET-OMat) where that lies near the starting structure, and from the starting structure too where the guess goes far. A few collinear magnetic orders are tried wherever a moment survives, and the relaxation keeps the starting symmetry unless such an order lowers it. All this is at 0 K, for perfectly ordered crystals, without zero-point energy, spin–orbit coupling, a Hubbard U or long-range dispersion forces. Here r²SCAN relaxes each crystal first and searches its magnetic orders. HSEsol then relaxes it again on a coarser k-mesh, and its energy is corrected to the usual mesh by the change that r²SCAN shows between the two. In HSE06, where we tested it, that leaves an error of about 2 meV per atom in an insulator, and up to 20 in a metal. Where both functionals give a crystal no moments and a gap of over 0.15 eV, and r²SCAN shows that the coarser mesh displaces its structure, that is corrected in the same way.", "caveats": ["HSEsol keeps HSE06's screening length, which HSE06's authors chose partly by its agreement with 13 solids' measured band gaps, and this crystal may have been among them."]}, "values": {"volume_Å3_per_atom": 29.44, "density_g_per_cm3": 4.93, "formation_energy_eV_per_atom": -1.632, "band_gap_eV": 2.98, "least_direct_gap_eV": 3.05, "magnetic_order": "none"}, "structure": {"cell": {"a": 4.112, "b": 15.831, "c": 10.854}, "sites": [["Cs", "4c", 0, 0.257, 0.25], ["Y", "4a", 0, 0, 0], ["Zn", "4c", 0, 0.5376, 0.25], ["Se", "4c", 0, 0.944, 0.25], ["Se", "8f", 0, 0.3829, 0.5598]], "relaxed_in": "HSEsol", "starting_structure": "a measured one from the Crystallography Open Database", "before_relaxation": {"space_group": "Cmcm", "cell": {"a": 4.141, "b": 15.814, "c": 10.928}, "sites": [["Cs", "4c", 0, 0.259, 0.25], ["Y", "4a", 0, 0, 0], ["Zn", "4c", 0, 0.5406, 0.25], ["Se", "4c", 0, 0.9456, 0.25], ["Se", "8f", 0, 0.3813, 0.5578]]}}, "measured": ["Measured at 153 K: a = 4.141 Å, b = 15.814 Å and c = 10.928 Å (Mitchell et al., Inorganic Chemistry, 2002; COD 4317677). The relaxed volume is 1.3% smaller. In the measured cell, the relaxed fractional coordinates put every atom within 0.05 Å of its measured place."], "notes_on_the_results": {"notes": ["Relaxed CsYZnSe₃: space group Cmcm, 12 atoms in the primitive cell, 29.44 Å³ per atom, 4.93 g/cm³", "Neighbours: Cs has 8 Se (2 at 3.60, 4 at 3.66 and 2 at 3.91 Å). Y has 6 Se (4 at 2.84 and 2 at 2.85 Å) [YSe₆ octahedron]. Zn has 4 Se (2 at 2.42 and 2 at 2.53 Å) [ZnSe₄ tetrahedron, angles 108 to 117°]. Se1 has 2 Zn at 2.53 Å (108° apart), 2 Y at 2.85 Å and 2 Cs at 3.60 Å. Se2 has 1 Zn at 2.42 Å, 2 Y at 2.84 Å and 3 Cs (2 at 3.66 and 1 at 3.91 Å). The shortest Y–Zn distance is 3.46 Å.", "Formation energy: −1.632 eV per atom, from bcc Cs (space group Im-3m), hcp Y (space group P6_3/mmc, ferromagnetic in the lowest state that our search found in HSEsol, unlike the real metal), hcp Zn (space group P6_3/mmc) and trigonal Se (space group P3_121).", "Magnetism: no moments.", "r²SCAN had relaxed the crystal to 30.54 Å³ per atom.", "Band gap (HSEsol): 2.98 eV, indirect, from Γ to the zone-boundary point k = (0, 1, 0). The least direct gap is 3.05 eV, at Γ. On this structure r²SCAN's gap is 2.60 eV, and its least direct gap is 2.66 eV. Here k is in the reciprocal axes of the conventional cell."]}, "run_times": {"this_calculation": ["r²SCAN single point, 4 runs (12 atoms): from 7 s (20 k-points) to 20 s (120 k-points) on 4 vCPUs, summing to 57 s.", "r²SCAN relaxation (12 atoms, 48 k-points, 4 steps): 10 s on 4 vCPUs (AMD EPYC).", "HSEsol relaxation (12 atoms, 20 k-points, 6 steps): 7.3 min on 16 vCPUs (Intel Xeon).", "r²SCAN single point with band energies (12 atoms, 48 k-points, bands at 49 k-points): 12 s on 16 vCPUs (Intel Xeon).", "r²SCAN single point with band energies (12 atoms, 48 k-points, bands at 8 k-points): 9 s on 4 vCPUs (Intel Xeon).", "HSEsol single point with band energies (12 atoms, 48 k-points, bands at 1 k-point): 3.4 min on 16 vCPUs (Intel Xeon).", "Together these used 3.0 vCPU-hours."]}}